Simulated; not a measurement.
{"material": "P-3m1 SiTe₂(0001) on Fm-3m PmPo(100)", "family": "joints between two conductors", "design": {"substrate": "PmPo", "film": "SiTe2", "fit": 1}, "method": "One abrupt interface between two stoichiometric slabs in vacuum, at 0 K, with the film strained to the substrate. Indices are on the axes of each space group's standard setting. Each crystal was relaxed beforehand in r²SCAN+rVV10 in VASP. The learned potential PET-MAD ranked its faces and endings, and with D3 chose the arrangement, and but for magnetic metals and some other magnets set the film's thinning and inner displacements and each slab's far face, which DFT holds as they are. r²SCAN+rVV10 in our DFT code (PAW, 480 eV, dipole correction) relaxed up to 6 Å on each side of the interface, and the same atoms of each slab alone, for up to three pairs of endings. The values are those of the pair with the highest work of separation less the cost of its two cuts, which is the potential's less what the bare slabs gain in DFT.", "check_against_measurements": {"summary": "The works were compared with published values for 30 pairs. The 6 pairs of solid elements, whose values rest on estimated surface energies, were 0.27 J/m² off (root mean square), but the 24 of a metal on a carbide, nitride or boride, mostly measured as liquid drops and then raised by 28% (the median by which the solid metals' calculated surface energies exceed their liquids' measured surface tensions), were 1.3 J/m² too high on average, and their differences hardly beat predicting none (1.15 against 1.26 J/m²). The work functions of 41 faces, nearly all of elements, were 0.31 eV off, and 0.11 eV too low on average. Works between other compounds, and the distance, are unchecked. About a fifth of the library was added after this comparison: most of its magnets, ordered alloys and semimetals, every crystal of over 24 atoms, and those with Pr, Nd or a noble gas.", "properties": {"work of separation": {"bar": "missed, with an error in a change of 1.18 J/m², against a bar of 0.45 and 1.44 for predicting no change", "least_change_taken_as_resolved": "1.45 J/m²"}, "contact potential": {"bar": "missed, with an error in a change of 0.41 eV, against a bar of 0.30 and 0.82 for predicting no change", "least_change_taken_as_resolved": "0.45 eV"}}}, "warnings": ["The 4f electrons of Pm are held in the core, as for a trivalent atom, by pslibrary's PAW files with an added f projector that was set by agreement with VASP.", "Nothing tests how far the two crystals would react in time, or whether this interface could be grown. Other faces, endings or oxygen contents can give very different values."], "substrate": {"formula": "PmPo", "space_group": "Fm-3m", "lattice_lengths_A": [6.436, 6.436, 6.436], "face": "(100)", "cells_in_the_ending": 1, "outer_planes_before_relaxing": "PmPo, PmPo at 3.2 Å", "on_the_relaxed_bare_face": "each element's outermost atom lies at a depth of 0.0 Å for Po and 0.8 Å for Pm", "bare_work_function_eV": 3.28}, "film": {"formula": "SiTe2", "space_group": "P-3m1", "lattice_lengths_A": [3.786, 3.786, 6.783], "face": "(0001)", "cells_in_the_ending": 1, "outer_planes_before_relaxing": "Te, Si at 1.6 Å", "on_the_relaxed_bare_face": "each element's outermost atom lies at a depth of 0.0 Å for Te and 1.6 Å for Si", "note": "The lattice lengths are the unstrained crystal's, and the bare levels the strained film's.", "bare_work_function_eV": 5.03}, "fit": "5 cells of SiTe₂(0001) on 3 of PmPo(100), with [1-100] along [001], in 62.1 Å² and 54 atoms; the film is strained by +2.0% and −1.8% in the plane and +0.3% along its normal", "values": {"work_of_separation_J_per_m2": 1.33, "shortest_distance_across_A": 3.0, "contact_potential_eV": 1.75}, "standard_errors": {}, "definitions": {"work_of_separation_J_per_m2": "The energy to part the interface into two relaxed slabs, with the film still strained.", "shortest_distance_across_A": "The shortest distance between an atom of the substrate and one of the film.", "contact_potential_eV": "The film's work function less the substrate's, on the bare faces that join."}, "search": ["the learned potential PET-MAD, with D3's dispersion, relaxed 32 placings, and has a work of separation of 1.57 J/m² for this one", "PmPo ends, before relaxing and in one cell of its face, in PmPo, PmPo at 3.2 Å", "SiTe₂ ends, before relaxing and in one cell of its face, in Te, Si at 1.6 Å", "the potential has no spin, and was given La in place of Pm"], "other_endings": [], "bonding": "shortest distance across 3.00 Å (Te–Pm, the film's atom first); contacts within 1.17 times their covalent radii and 0.7 Å of both atoms' shortest: Te–Pm 14.5 per nm² at 3.00–3.60 Å", "structure": {"cell_A": [[4.551, 4.551, 0.0], [-9.102, 4.551, 0.0], [0.0, 0.0, 38.4]], "symbols": "Pm Po Pm Po Pm Po Pm Po Pm Po Pm Po Pm Po Pm Po Pm Po Pm Po Pm Po Pm Po Te Si Te Te Si Te Te Si Te Te Si Te Te Si Te Te Si Te Te Si Te Te Si Te Te Si Te Te Si Te", "substrate_atoms": 24, "positions_from_the_learned_potential_A": [[-2.26, 6.83, 8.03], [-4.54, 4.55, 7.43], [-4.54, 4.55, 10.91], [-2.27, 6.83, 11.18], [-2.26, 6.83, 14.37], [-4.54, 4.55, 14.42], [-4.5, 4.66, 18.63], [-2.21, 6.84, 17.59], [-6.81, 6.83, 8.03], [-9.09, 4.55, 7.43], [-9.09, 4.55, 10.91], [-6.82, 6.83, 11.18], [-6.82, 6.83, 14.37], [-9.09, 4.55, 14.42], [-8.98, 4.56, 18.62], [-6.79, 6.86, 17.58], [-2.26, 2.28, 8.03], [0.01, 4.55, 7.43], [0.01, 4.55, 10.91], [-2.27, 2.28, 11.18], [-2.27, 2.27, 14.39], [0.0, 4.54, 14.41], [-0.11, 4.41, 18.68], [-2.34, 2.19, 17.62], [-1.96, 2.54, 30.97], [3.2, 4.98, 29.36], [0.18, 1.95, 27.73], [-1.91, 2.58, 24.38], [3.27, 5.04, 22.86], [0.25, 2.06, 21.03], [-4.69, 5.27, 30.97], [-4.08, 3.16, 29.36], [-2.55, 4.68, 27.73], [-4.64, 5.34, 24.36], [-4.01, 3.22, 22.86], [-2.43, 4.73, 21.04], [-1.05, 6.18, 30.97], [-0.44, 4.07, 29.36], [1.09, 5.59, 27.73], [-1.01, 6.26, 24.4], [-0.33, 4.17, 22.95], [1.17, 5.65, 21.18], [1.68, 3.45, 30.97], [-6.81, 5.89, 29.36], [-5.28, 7.42, 27.73], [1.77, 3.48, 24.39], [-6.75, 5.92, 22.83], [-5.14, 7.36, 21.05], [-8.34, 4.36, 30.97], [-3.17, 6.8, 29.36], [-6.19, 3.77, 27.73], [-8.26, 4.41, 24.36], [-3.12, 6.84, 22.83], [-6.22, 3.89, 21.07]], "relaxed_positions_A": [[-2.26, 6.83, 8.03], [-4.54, 4.55, 7.43], [-4.54, 4.55, 10.91], [-2.27, 6.83, 11.18], [-2.27, 6.83, 14.35], [-4.54, 4.56, 14.33], [-4.48, 4.78, 18.65], [-2.13, 6.87, 17.5], [-6.81, 6.83, 8.03], [-9.09, 4.55, 7.43], [-9.09, 4.55, 10.91], [-6.82, 6.83, 11.18], [-6.82, 6.83, 14.35], [-9.09, 4.56, 14.33], [-8.86, 4.6, 18.64], [-6.76, 6.95, 17.51], [-2.26, 2.28, 8.03], [0.01, 4.55, 7.43], [0.01, 4.55, 10.91], [-2.27, 2.28, 11.18], [-2.26, 2.28, 14.4], [0.01, 4.56, 14.32], [-0.1, 4.43, 18.7], [-2.32, 2.21, 17.57], [-1.98, 2.48, 31.06], [3.19, 4.92, 29.45], [0.17, 1.89, 27.82], [-1.94, 2.55, 24.34], [3.24, 5.0, 22.83], [0.19, 2.05, 20.96], [-4.71, 5.21, 31.06], [-4.09, 3.1, 29.45], [-2.56, 4.62, 27.82], [-4.68, 5.33, 24.27], [-4.05, 3.19, 22.84], [-2.46, 4.69, 20.96], [-1.07, 6.12, 31.06], [-0.45, 4.01, 29.45], [1.08, 5.53, 27.82], [-1.06, 6.24, 24.37], [-0.33, 4.16, 22.96], [1.14, 5.64, 21.15], [1.66, 3.39, 31.06], [-6.82, 5.83, 29.45], [-5.29, 7.35, 27.82], [1.76, 3.42, 24.36], [-6.79, 5.9, 22.69], [-5.16, 7.38, 20.95], [-8.35, 4.3, 31.06], [-3.18, 6.74, 29.45], [-6.2, 3.71, 27.82], [-8.26, 4.37, 24.27], [-3.15, 6.8, 22.68], [-6.21, 3.88, 20.97]], "largest_force_eV_per_A": 0.062}, "run_times": ["structure search with the learned potential PET-MAD and D3 (54 atoms): 76 s on 16 vCPUs (Intel Xeon).", "r²SCAN+rVV10 relaxation of a slab in our DFT code, 2 runs (24 to 54 atoms): 73 to 225 s each on 16 vCPUs (AMD EPYC).", "r²SCAN+rVV10 single point of a slab in our DFT code, 2 runs (24 to 54 atoms): 74 to 424 s each on 16 vCPUs (AMD EPYC).", "r²SCAN+rVV10 relaxation of a slab in our DFT code (30 atoms): 47 s on 16 vCPUs (AMD EPYC).", "r²SCAN+rVV10 single point of a slab in our DFT code (30 atoms): 37 s on 16 vCPUs (AMD EPYC)."]}